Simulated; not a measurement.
{"fragment": "NH3", "formula": "H3N", "covered_by": "(Cp)*, 4 in the cell, or 2.4 a nm²", "abbreviations": {"Cp": "cyclopentadienyl, C5H5"}, "face": "Mo(321)", "about": "Part of a network of reactions for the thermal atomic layer deposition of Mo on itself. The slab was cut from the crystal at rev-vdW-DF2's lattice (a = 3.149 Å), and is 8.2 Å thick, with its lowest 45% of atoms held. It has narrow (110) terraces, between close-packed steps. In rev-vdW-DF2's tests of this slab with Cl, CO and an adatom, a finer k-mesh than the energies' moved an energy of adsorption by up to 0.02 eV (0.9%), a wider cell (where the site was the same) by 0.010 eV (0.5%), and more held layers by 0.007 eV (0.4%), where the percentages are of those energies' mean size.", "method": "Plane-wave PAW DFT in our DFT code. rev-vdW-DF2 made the structures and vibrations, from starts that learned potentials proposed, and r²SCAN+rVV10, optB88-vdW and RPBE are single points on those structures. optB88-vdW is close kin to rev-vdW-DF2, so their agreement shows little. RPBE has no dispersion, so it binds large fragments too weakly, to the slab and to each other. A star marks what is adsorbed. Energies are electronic, with no zero-point energy unless they say so. PET-MAD ran with D3 dispersion. The slab is Mo99, with its lowest 45 atoms held, in a cell of 1.67 nm² by 25 Å, with a dipole correction. Its k-mesh is 2×2 shifted for structures and 2×2 shifted for energies, which are extrapolated from a Gaussian smearing of 0.2 eV. Each energy had a search for lower electronic states. rev-vdW-DF2's also tested for a magnet, and the other methods have spin only where it found one. In a bond or a structure the slab's atoms are marked (s) and the layer's (l), and z is from the slab's highest atom under the layer alone. Atoms count as bonded within 1.22 times the sum of their covalent radii plus 0.1 Å, and hollows of different stacking aren't told apart. Wavenumbers are with the slab held still, so by the reduced mass the stretch of a bond to one of its atoms is too low, by up to about half where that atom is much the lighter. The layer is held still too, so the stretch of a heavy atom's bond to one of its light atoms can be several times too low. The layer's copies are spectators, and whatever the equation names is added to them. Every structure has that same count, which stay whole on the slab but are arranged anew, and its energy is taken against the layer alone, as its own search arranged it, which needn't be the lowest way. What is added can squeeze the spectators into the rest of a small cell, which can cost more than on a wide face at this coverage. Only a metal atom that is added, bare or in a complex, may bond to spectators, and not if one of its ligands is their like. Any other bond to one counts as another species, and so as another step. Whether such a layer would form, or last at a process's temperature, isn't tested here.", "the_layer_alone_in_rev-vdW-DF2": {"copies_by_their_bonds": {"C to 1 Mo; C to 2 Mo (×4)": 2, "C to 1 Mo (×4); C to 2 Mo": 2}}, "known_errors": ["Against 9 binding energies of H, O and small molecules on Ru, Rh and Ir, derived from measurements, the mean absolute error was 0.33 eV (29% of the mean size) in rev-vdW-DF2, 0.49 (43%) in r²SCAN+rVV10, 0.33 (29%) in optB88-vdW and 0.29 (25%) in RPBE. In rev-vdW-DF2, all of them were too strong. RPBE's error is mostly that of NH₃ and two alkanes, which it binds too weakly or not at all. In rev-vdW-DF2, 7 differences between them of over 0.2 eV (0.61 on average) were 25% off, and 100% had the right sign. So rev-vdW-DF2 missed our pass mark (0.2 eV and 25%, with differences under 50% off and 85% right in sign). Trends between faces are barely tested. No measured case had a halogen, a precursor or a large ligand, or was on Mo or a compound.", "That check is of clean faces. Among spectators only two values were checked, water's binding among O on Ru and CO's barrier to burning among O on Rh (with 0.44 of a layer, against the measured 0.5), and the mean absolute error was 0.18 eV (20% of the mean size) in rev-vdW-DF2, 0.33 (37%) in r²SCAN+rVV10, 0.18 (21%) in optB88-vdW and 0.27 (30%) in RPBE. These are too few for a pass.", "A lower arrangement may exist. A fragment that is no step's reactant has seldom had such a start.", "Of 161 random states and tops on covered faces, a search twice as long from another seed found one lower by over 0.1 eV for 29 (18%), by 1.12 eV at most, and only a higher one for 25. It found one for 1 of the 2 that had none.", "In 14 random cases with no spin in the narrower cells, VASP's r²SCAN+rVV10 gave the saddles' heights over their two ends within 0.008 eV of this program's on average (1.0% of their mean size), and 0.04 eV at worst."], "search": "The learned potential PET-MAD relaxed 65 starts, and then 32 changes to the lowest. Another learned potential relaxed the lowest again. DFT relaxed 4 of the proposed structures.", "reaction": "NH3(g) → NH3*", "its_energy_eV": {"covered": {"rev-vdW-DF2": -0.68, "r²SCAN+rVV10": -0.77, "optB88-vdW": -0.7, "RPBE": -0.03, "range": "0.74 eV, 136% of their mean size (0.09 eV without RPBE)", "signs": "too near zero to tell"}, "clean": {"rev-vdW-DF2": -1.19, "r²SCAN+rVV10": -1.3, "optB88-vdW": -1.19, "RPBE": -0.76}}, "rise_from_the_clean_face_eV": {"rev-vdW-DF2": 0.5, "r²SCAN+rVV10": 0.53, "optB88-vdW": 0.49, "RPBE": 0.73, "range": "0.24 eV, 43% of their mean size (0.04 eV without RPBE)", "signs": "agree"}, "in_rev-vdW-DF2": {"bonded": "N to 1 Mo", "bonded_on_the_clean_face": "N to 1 Mo", "bonds_to_the_slab_Å": {"N1–Mo(s)": [2.31]}, "own_bonds_Å": {"N1–H2": 1.02, "N1–H3": 1.03, "N1–H4": 1.02}, "bader_charge_e": 0.03, "bader_charges_e": {"N1": -1.08, "H2": 0.38, "H3": 0.38, "H4": 0.36}, "work_function_eV": {"the_layer_alone": 3.46, "with_it": 3.3}, "wavenumbers_cm-1": "111 176 206 312 503 521 1062 1537 1571 3269 3391 3438", "to_the_nearest_spectators_Å": ["H2–H(l) 2.20", "N1–H(l) 2.45", "H2–H(l) 2.60"], "structure_Å": "N1 0.00 0.00 1.23; H2 -0.51 -0.88 1.30; H3 1.00 -0.21 1.32; H4 -0.30 0.64 1.97; Mo(s) -0.21 0.73 -0.95; H(l) 0.62 -2.48 2.30; H(l) 1.44 1.86 1.92; H(l) -2.82 -0.15 2.24"}, "notes": ["Some of the clean face's values are from a cell of another width."], "run_times": ["a search for a fragment's layers with the learned potential PET-MAD (189 atoms): 6,942 s on 16 vCPUs (AMD EPYC).", "anneals by molecular dynamics, and relaxations with a learned potential, and not DFT (139 atoms): 116 s on one shared H100.", "relaxations with a learned potential, and not DFT, 2 runs (139 to 143 atoms): 2 s each on one shared H100.", "rev-vdW-DF2 relaxation of a slab in our DFT code, 8 runs (139 to 143 atoms): 276 to 945 s each on 16 vCPUs (AMD EPYC, Intel Xeon).", "rev-vdW-DF2 single point on a slab in our DFT code, with a search for lower electronic states, 4 runs (139 to 143 atoms): 64 to 1,870 s each on 16 vCPUs (AMD EPYC, Intel Xeon).", "a search for a fragment's poses with the learned potential PET-MAD (103 atoms): 135 s on 16 vCPUs (Intel Xeon).", "a search for a fragment's poses among spectators with the learned potential PET-MAD (143 atoms): 397 s on 16 vCPUs (Intel Xeon).", "r²SCAN+rVV10 single point on a slab in our DFT code, with a search for lower electronic states, 2 runs (139 to 143 atoms): 346 to 447 s each on 16 vCPUs (AMD EPYC, Intel Xeon).", "optB88-vdW single point on a slab in our DFT code, with a search for lower electronic states, 2 runs (139 to 143 atoms): 95 to 120 s each on 16 vCPUs (Intel Xeon).", "RPBE single point on a slab in our DFT code, with a search for lower electronic states, 2 runs (139 to 143 atoms): 69 to 71 s each on 16 vCPUs (AMD EPYC, Intel Xeon).", "rev-vdW-DF2 force constants of an adsorbate by finite differences in our DFT code (143 atoms): 1,772 s on 16 vCPUs (Intel Xeon)."]}